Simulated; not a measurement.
{"formula": "La3VO6", "space_group": "Cmc2_1", "property": "band gap", "method": {"name": "HSE06, without phonons or spin–orbit coupling", "program": "dft", "known_error": "In our tests on seven magnetic oxides of Ti or V, HSE06's gap was 0.9 to 2.2 eV wider than the measured one."}, "notes": ["Excitations within a partly filled d shell can absorb light far below this gap.", "The remaining notes are on the crystal's structure and ground state.", "r²SCAN+U can choose the wrong magnetic order, or give one to a crystal that really has none."], "caution": "The crystal's structure or ground state is in some doubt; see the notes after the results.", "values": {"band_gap_eV": 2.63, "gap_type": "direct", "valence_top_at": "Γ", "conduction_bottom_at": "Γ", "least_direct_gap_eV": 2.63, "sizes_of_the_largest_moments_within_atomic_spheres_μB": {"V": 1.45}}, "structure": {"cell": {"a": 9.417, "b": 11.84, "c": 5.743}, "sites": [["La", "4a", 0, 0.1051, 0], ["La", "8b", 0.1945, 0.3928, 0.0367], ["V", "4a", 0, 0.3075, 0.5739], ["O", "4a", 0, 0.286, 0.2438], ["O", "4a", 0, 0.453, 0.715], ["O", "8b", 0.1518, 0.2391, 0.7425], ["O", "8b", 0.1593, 0.0119, 0.2712]], "relaxed_in": "r²SCAN+U (U = 1 eV on V)", "starting_structure": "a calculated one from the Alexandria database"}, "ground_state": {"method": "r²SCAN+U", "program": "dft", "energy_above_hull_meV_per_atom": 64, "band_gap_eV": 1.39, "magnetic_order": "ferromagnetic", "kind_of_order_is_decided_in_this_method": false}, "notes_on_the_results": {"notes": ["Both edges belong to the majority spin.", "The remaining notes are on the crystal's structure and ground state.", "The magnetic order is undecided, since the lowest states are too close to rank with confidence.", "The gap depends on the order: in r²SCAN+U and on the same k-points, another state, with opposed spins and no net moment, has a gap that is 0.11 eV wider."]}, "run_times": {"this_property": ["HSE06 single point (20 atoms, 36 k-points, spin-polarised): 5.1 min on 16 vCPUs (AMD EPYC)."]}}